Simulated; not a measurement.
{"series": "Ions by the loss of F from CF2ClX, in the gas", "what_changes": "the ligand X", "about": "These values are gathered from the members' own records, and the series may have further members that aren't given here. A pair of members is compared in the methods that have both. The methods disagree on it if two put it in opposite orders, each by more than any stated margin, and it's otherwise too close to tell if one is within that margin. Signs are counted likewise. A percentage is null where the mean size is within the margin. Agreement between methods doesn't show that they're right.", "quantities": [{"quantity": "the threshold at 0 K of dissociative attachment, with the electron on what is lost, in eV", "methods_and_checks": ["A threshold is the least energy that an electron has to bring for the parts at rest, with no barrier or resonance calculated, and a negative one means that the step gives out energy. Single points in PySCF, in a triple-zeta basis with diffuse functions (quadruple zeta for CCSD(T)), on ωB97X-D3(BJ) structures, with a shared spin–orbit shift and, unless the value is vertical, zero-point energy. A member may never have been made. Each ion has the lowest form that any start reached. Other isomers weren't searched for, and may lie lower. Thresholds of attachment aren't checked against measurements."], "members": [{"member": "e⁻ + CHF2Cl → CHFCl + F⁻ (X = H)", "ωB97M-V": 1.74, "PBE0-D3(BJ)": 1.68, "r²SCAN-D4": 1.61, "B2GP-PLYP-D3(BJ)": 1.59, "CCSD(T)": 1.7}, {"member": "e⁻ + CF2ClBr → CFClBr + F⁻ (X = Br)", "ωB97M-V": 1.58, "PBE0-D3(BJ)": 1.49, "r²SCAN-D4": 1.44, "B2GP-PLYP-D3(BJ)": 1.4, "CCSD(T)": 1.52}, {"member": "e⁻ + CF2ClI → CFClI + F⁻ (X = I)", "ωB97M-V": 1.52, "PBE0-D3(BJ)": 1.43, "r²SCAN-D4": 1.38, "B2GP-PLYP-D3(BJ)": 1.34, "CCSD(T)": 1.45}], "agreement": {"margin": 0.05, "all methods": {"on_each_member's_sign": {"agree": 3, "disagree": 0}, "on_each_pair's_order": {"agree": 3, "disagree": 0}}, "PBE0-D3(BJ) against ωB97M-V": {"on_each_member's_sign": {"agree": 3, "disagree": 0}, "on_each_pair's_order": {"agree": 3, "disagree": 0}, "mean_difference": -0.08, "mean_absolute_difference_as_percent_of_the_mean_size": 5.0, "mean_absolute_difference_in_changes_between_members_as_percent_of_their_mean_size": 13.6}, "r²SCAN-D4 against ωB97M-V": {"on_each_member's_sign": {"agree": 3, "disagree": 0}, "on_each_pair's_order": {"agree": 3, "disagree": 0}, "mean_difference": -0.137, "mean_absolute_difference_as_percent_of_the_mean_size": 8.5, "mean_absolute_difference_in_changes_between_members_as_percent_of_their_mean_size": 4.5}, "B2GP-PLYP-D3(BJ) against ωB97M-V": {"on_each_member's_sign": {"agree": 3, "disagree": 0}, "on_each_pair's_order": {"agree": 3, "disagree": 0}, "mean_difference": -0.17, "mean_absolute_difference_as_percent_of_the_mean_size": 10.5, "mean_absolute_difference_in_changes_between_members_as_percent_of_their_mean_size": 13.6}, "CCSD(T) against ωB97M-V": {"on_each_member's_sign": {"agree": 3, "disagree": 0}, "on_each_pair's_order": {"agree": 3, "disagree": 0}, "mean_difference": -0.0567, "mean_absolute_difference_as_percent_of_the_mean_size": 3.5, "mean_absolute_difference_in_changes_between_members_as_percent_of_their_mean_size": 13.6}}}, {"quantity": "the threshold at 0 K of dissociative ionisation, in eV", "methods_and_checks": ["A threshold is the least energy that an electron has to bring for the parts at rest, with no barrier or resonance calculated, and a negative one means that the step gives out energy. Single points in PySCF, in a triple-zeta basis with diffuse functions (quadruple zeta for CCSD(T)), on ωB97X-D3(BJ) structures, with a shared spin–orbit shift and, unless the value is vertical, zero-point energy. A member may never have been made. Each ion has the lowest form that any start reached. Other isomers weren't searched for, and may lie lower. The check that follows covers only the members that are marked as within it. On 16 measured thresholds of dissociative ionisation (of halomethanes, three hydrides and three carbonyls), ωB97M-V is off by a mean of 0.25 eV (2.1%), which passes the limit of 3% that was set beforehand, as do its trends."], "members": [{"member": "e⁻ + CHF2Cl → CHFCl⁺ + F + 2 e⁻ (X = H)", "note": "It's within the check.", "ωB97M-V": 13.4, "PBE0-D3(BJ)": 13.4, "r²SCAN-D4": 13.42, "B2GP-PLYP-D3(BJ)": 13.36, "CCSD(T)": 13.46}, {"member": "e⁻ + CF2ClBr → CFClBr⁺ + F + 2 e⁻ (X = Br)", "note": "It's within the check.", "ωB97M-V": 12.93, "PBE0-D3(BJ)": 12.83, "r²SCAN-D4": 12.85, "B2GP-PLYP-D3(BJ)": 12.82, "CCSD(T)": 12.96}, {"member": "e⁻ + CF2ClI → CFClI⁺ + F + 2 e⁻ (X = I)", "note": "It's within the check.", "ωB97M-V": 12.69, "PBE0-D3(BJ)": 12.58, "r²SCAN-D4": 12.59, "B2GP-PLYP-D3(BJ)": 12.55, "CCSD(T)": 12.67}], "agreement": {"margin": 0.05, "all methods": {"on_each_member's_sign": {"agree": 3, "disagree": 0}, "on_each_pair's_order": {"agree": 3, "disagree": 0}}, "PBE0-D3(BJ) against ωB97M-V": {"on_each_member's_sign": {"agree": 3, "disagree": 0}, "on_each_pair's_order": {"agree": 3, "disagree": 0}, "mean_difference": -0.07, "mean_absolute_difference_as_percent_of_the_mean_size": 0.5, "mean_absolute_difference_in_changes_between_members_as_percent_of_their_mean_size": 15.5}, "r²SCAN-D4 against ωB97M-V": {"on_each_member's_sign": {"agree": 3, "disagree": 0}, "on_each_pair's_order": {"agree": 3, "disagree": 0}, "mean_difference": -0.0533, "mean_absolute_difference_as_percent_of_the_mean_size": 0.5, "mean_absolute_difference_in_changes_between_members_as_percent_of_their_mean_size": 16.9}, "B2GP-PLYP-D3(BJ) against ωB97M-V": {"on_each_member's_sign": {"agree": 3, "disagree": 0}, "on_each_pair's_order": {"agree": 3, "disagree": 0}, "mean_difference": -0.0967, "mean_absolute_difference_as_percent_of_the_mean_size": 0.7, "mean_absolute_difference_in_changes_between_members_as_percent_of_their_mean_size": 14.1}, "CCSD(T) against ωB97M-V": {"on_each_member's_sign": {"agree": 3, "disagree": 0}, "on_each_pair's_order": {"agree": 3, "disagree": 0}, "mean_difference": 0.0233, "mean_absolute_difference_as_percent_of_the_mean_size": 0.3, "mean_absolute_difference_in_changes_between_members_as_percent_of_their_mean_size": 11.3}}}, {"quantity": "the threshold at 0 K of dissociative attachment, with the electron on what remains, in eV", "methods_and_checks": ["A threshold is the least energy that an electron has to bring for the parts at rest, with no barrier or resonance calculated, and a negative one means that the step gives out energy. Single points in PySCF, in a triple-zeta basis with diffuse functions (quadruple zeta for CCSD(T)), on ωB97X-D3(BJ) structures, with a shared spin–orbit shift and, unless the value is vertical, zero-point energy. A member may never have been made. Each ion has the lowest form that any start reached. Other isomers weren't searched for, and may lie lower. Thresholds of attachment aren't checked against measurements."], "members": [{"member": "e⁻ + CHF2Cl → CHFCl⁻ + F (X = H)", "ωB97M-V": 3.91, "PBE0-D3(BJ)": 3.99, "r²SCAN-D4": 3.97, "B2GP-PLYP-D3(BJ)": 3.91, "CCSD(T)": 3.9}, {"member": "e⁻ + CF2ClBr → CFClBr⁻ + F (X = Br)", "ωB97M-V": 2.71, "PBE0-D3(BJ)": 2.69, "r²SCAN-D4": 2.61, "B2GP-PLYP-D3(BJ)": 2.63, "CCSD(T)": 2.62}, {"member": "e⁻ + CF2ClI → CFClI⁻ + F (X = I)", "ωB97M-V": 2.55, "PBE0-D3(BJ)": 2.51, "r²SCAN-D4": 2.41, "B2GP-PLYP-D3(BJ)": 2.47, "CCSD(T)": 2.46}], "agreement": {"margin": 0.05, "all methods": {"on_each_member's_sign": {"agree": 3, "disagree": 0}, "on_each_pair's_order": {"agree": 3, "disagree": 0}}, "PBE0-D3(BJ) against ωB97M-V": {"on_each_member's_sign": {"agree": 3, "disagree": 0}, "on_each_pair's_order": {"agree": 3, "disagree": 0}, "mean_difference": 0.00667, "mean_absolute_difference_as_percent_of_the_mean_size": 1.5, "mean_absolute_difference_in_changes_between_members_as_percent_of_their_mean_size": 8.8}, "r²SCAN-D4 against ωB97M-V": {"on_each_member's_sign": {"agree": 3, "disagree": 0}, "on_each_pair's_order": {"agree": 3, "disagree": 0}, "mean_difference": -0.06, "mean_absolute_difference_as_percent_of_the_mean_size": 3.3, "mean_absolute_difference_in_changes_between_members_as_percent_of_their_mean_size": 14.7}, "B2GP-PLYP-D3(BJ) against ωB97M-V": {"on_each_member's_sign": {"agree": 3, "disagree": 0}, "on_each_pair's_order": {"agree": 3, "disagree": 0}, "mean_difference": -0.0533, "mean_absolute_difference_as_percent_of_the_mean_size": 1.7, "mean_absolute_difference_in_changes_between_members_as_percent_of_their_mean_size": 5.9}, "CCSD(T) against ωB97M-V": {"on_each_member's_sign": {"agree": 3, "disagree": 0}, "on_each_pair's_order": {"agree": 3, "disagree": 0}, "mean_difference": -0.0633, "mean_absolute_difference_as_percent_of_the_mean_size": 2.1, "mean_absolute_difference_in_changes_between_members_as_percent_of_their_mean_size": 5.9}}}]}